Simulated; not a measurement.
{"formula": "TaWIr2", "space_group": "Pmma", "property": "optical response and colour of a metal", "method": {"name": "r²SCAN", "program": "dft", "known_error": "In our tests on 21 metals, its reflectance near 633 nm missed the measured one by 4 percentage points in the median, but by 19 to 28 in copper, TiN and AuAl₂, and in an earlier test by 38 in VN."}, "notes": ["The spectrum is that of independent particles, without local fields or spin–orbit coupling. The free electrons' damping isn't calculated, but taken as 0.1 eV. The transitions between bands are smeared by 0.1 eV, and their lifetimes, which would smooth peaks and dips, are left out.", "A reflectance is a flat surface's at normal incidence, and the colour is that of its mirror reflection in daylight. They and ε are means over polarisations. The film is free-standing and has that mean ε, and the sunlight is AM1.5G. The sphere is far smaller than the wavelength, and a value for a range is a mean over photon energy. The dip is the lowest clear local minimum from 390 to 750 nm, and its place is only rough.", "The lowest plasmon is taken as the first energy at which ε₁ rises through zero with an ε₂ under 2, or under 5 if that zero is sharp. The strongest peak of energy loss can lie far higher. Over 8 eV ε₁ often grazes zero, so the plasmon can be many eV wide, and another zero could have counted. Its energy hasn't been tested against measurement."], "values": {"unscreened_plasma_energy_of_free_electrons_eV": 6.24, "least_unscreened_plasma_energy_over_polarisations_eV": 5.69, "polarisation_of_plasmon_and_onset": "along b", "lowest_plasmon_eV": 14.07, "interband_onset_eV": null, "reflectance_percent": {"450 nm": 56, "550 nm": 51, "633 nm": 50, "650 nm": 50}, "permittivity_at_633_nm": {"ε1": 8.7, "ε2": 21}, "dip_in_reflectance": {"wavelength_nm": 630, "reflectance_percent": 50}, "interband_ε2": {"0.5 eV": 49, "0.75 eV": 25, "1 eV": 22, "1.25 eV": 22, "1.5 eV": 22, "2 eV": 21, "3 eV": 26, "5 eV": 15}, "colour_CIELAB": {"L*": 77, "a*": 0, "b*": -5, "C*": 5}, "sunlight_absorbed_by_an_opaque_piece_percent": 41, "daylight_through_a_10_nm_film_percent": 18, "width_of_hyperbolic_range_eV": 0.0, "absorption_of_a_small_sphere_in_water_um2_per_um3": {"400 to 700 nm": 8.5, "700 to 1350 nm": 5.8}, "mean_interband_ε2_from_800_to_2500_nm": 25}, "structure": {"cell": {"a": 3.95, "b": 3.893, "c": 7.997}, "sites": [["Ta", "2e", 0.25, 0, 0.1335], ["W", "2e", 0.25, 0, 0.6149], ["Ir", "2f", 0.25, 0.5, 0.3786], ["Ir", "2f", 0.25, 0.5, 0.8721]], "relaxed_in": "r²SCAN", "starting_structure": "a calculated one from the Alexandria database"}, "ground_state": {"method": "r²SCAN", "program": "dft", "energy_above_hull_meV_per_atom": 51, "magnetic_order": "none"}, "notes_on_the_results": {"notes": ["The free electrons' plasma energy is 6.24 eV (6.4 along a, 6.6 along b and 5.7 along c). The plasmon is given for light polarised along b, where the crystal conducts best. That polarisation's ε₁ first rises through zero at 1.37 eV, but with an ε₂ of 13 that is too damped to count as a plasmon. The lowest zero that is sharp, or has little loss, is the plasmon at 14.07 eV.", "Up to 8 eV, the mean ε₂ of the transitions between bands has a local peak of 29 at 2.6 eV. For light polarised along b, the ε₂ of the transitions between bands is already over 1 at 0.3 eV, the lowest energy that is looked at, so no onset is given. A clear window, in which it stays under 1 just above the plasmon, is looked for only where the plasmon lies under 5 eV.", "At 633 nm, depending on the polarisation, it reflects 54% along a, 45% along b and 51% along c, a contrast of 9 points.", "The absorption of a small sphere of it in water has no strong, clear peak between 0.5 and 5 eV, but rises to 36 μm² per μm³ by 5 eV. The sphere's plasmon needs ε₁ near −3.5 and a small ε₂.", "From 2.88 eV to 5.00 eV, ε₁ is negative for one polarisation and positive for another. But to count as hyperbolic it has to be larger in size than ε₂ in both, and no such range is 0.05 eV wide. Within that stretch it comes nearest at 3.36 eV, where ε is −0.56 + 25i along a, 6.8 + 19i along b and −6.0 + 22i along c."]}, "run_times": {"this_property": ["r²SCAN single point with independent-particle optics (8 atoms, 486 k-points, 141 bands, k·p interpolation between the k-points): 3.3 min on 4 vCPUs (AMD EPYC)."]}}